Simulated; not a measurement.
{"formula": "TiPd5Cu4", "space_group": "P4/mmm", "property": "optical response and colour of a metal", "method": {"name": "r²SCAN", "program": "dft", "known_error": "In our tests on 21 metals, its reflectance near 633 nm missed the measured one by 4 percentage points in the median, but by 19 to 28 in copper, TiN and AuAl₂, and in an earlier test by 38 in VN."}, "notes": ["The spectrum is that of independent particles, without local fields or spin–orbit coupling. The free electrons' damping isn't calculated, but taken as 0.1 eV. The transitions between bands are smeared by 0.1 eV, and their lifetimes, which would smooth peaks and dips, are left out.", "A reflectance is a flat surface's at normal incidence, and the colour is that of its mirror reflection in daylight. They and ε are means over polarisations. The film is free-standing and has that mean ε, and the sunlight is AM1.5G. The sphere is far smaller than the wavelength, and a value for a range is a mean over photon energy.", "r²SCAN puts the filled d bands of Cu too high, so any transitions from them begin too low, in a true metal by some tenths of an eV.", "The lowest plasmon is taken as the first energy at which ε₁ rises through zero with an ε₂ under 2, or under 5 if that zero is sharp."], "values": {"unscreened_plasma_energy_of_free_electrons_eV": 3.51, "least_unscreened_plasma_energy_over_polarisations_eV": 3.38, "polarisation_of_plasmon_and_onset": "none, as they are those of the mean ε", "lowest_plasmon_eV": null, "interband_onset_eV": null, "reflectance_percent": {"450 nm": 54, "550 nm": 61, "633 nm": 65, "650 nm": 65}, "permittivity_at_633_nm": {"ε1": -9.9, "ε2": 25}, "interband_ε2": {"0.5 eV": 71, "0.75 eV": 54, "1 eV": 47, "1.25 eV": 40, "1.5 eV": 35, "2 eV": 23, "3 eV": 13, "5 eV": 6.9}, "plasmonic_quality_−ε1/ε2_at_633_nm": 0.39, "colour_CIELAB": {"L*": 82, "a*": 1, "b*": 6, "C*": 6}, "sunlight_absorbed_by_an_opaque_piece_percent": 37, "daylight_through_a_10_nm_film_percent": 22, "width_of_hyperbolic_range_eV": 0.0, "absorption_of_a_small_sphere_in_water_um2_per_um3": {"400 to 700 nm": 16, "700 to 1350 nm": 3.9}, "mean_interband_ε2_from_800_to_2500_nm": 47}, "structure": {"cell": {"a": 3.116, "c": 14.103}, "sites": [["Ti", "1a", 0, 0, 0], ["Pd", "1d", 0.5, 0.5, 0.5], ["Pd", "2h", 0.5, 0.5, 0.1021], ["Pd", "2h", 0.5, 0.5, 0.3011], ["Cu", "2g", 0, 0, 0.2056], ["Cu", "2g", 0, 0, 0.4017]], "relaxed_in": "r²SCAN", "starting_structure": "a calculated one from the Alexandria database"}, "ground_state": {"method": "r²SCAN", "program": "dft", "energy_above_hull_meV_per_atom": 65, "magnetic_order": "none"}, "notes_on_the_results": {"notes": ["The free electrons' plasma energy is 3.51 eV (3.6 across c and 3.4 along c). The mean ε₁ first rises through zero at 0.91 eV, but with an ε₂ of 49 that is too damped to count as a plasmon. The mean ε has no plasmon up to 24 eV. By axis, the lowest plasmons are: none under 8 eV (a zero at 0.74 eV is too damped) across c and 7.88 eV (a zero at 1.14 eV is too damped) along c.", "The mean ε₂ of the transitions between bands is already over 1 at 0.3 eV, the lowest energy that is looked at, so no onset is given.", "The absorption of a small sphere of it in water has no strong, clear peak between 0.5 and 5 eV, but rises to 71 μm² per μm³ by 5 eV. The sphere's plasmon needs ε₁ near −3.5 and a small ε₂.", "From 0.75 eV to 1.06 eV, ε₁ is negative for one polarisation and positive for another, and that is the widest of several such stretches. But to count as hyperbolic it has to be larger in size than ε₂ in both, and no such range is 0.05 eV wide. Within that stretch it comes nearest at 0.96 eV, where ε is 2.8 + 50i across c and −3.1 + 43i along c."]}, "run_times": {"this_property": ["r²SCAN single point with independent-particle optics (10 atoms, 400 k-points, 163 bands, k·p interpolation between the k-points): 2.0 min on 4 vCPUs (Intel Xeon)."]}}